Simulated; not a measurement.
{"formula": "ZrAl3", "space_group": "I4/mmm", "property": "Seebeck coefficient against doping and temperature", "of": {"carriers": "holes"}, "method": {"name": "Boltzmann equation at a constant relaxation time, on HSE06's bands with spin–orbit coupling, as our own script fitted them to its levels and r²SCAN's", "program": "The DFT code and BoltzTraP2 26.3.1", "known_error": "In our tests on five undoped semimetals at 300 K, it had the wrong sign in two, and missed the measured coefficients by 8 to 79 μV/K, while it gave another, Fe₂VAl, a false gap of about 1 eV. In later tests with the DFT code on ScAs and WSi₂, whose bands overlap by over 1 eV, it had the right signs, and missed their small coefficients by up to 7 μV/K. Our only test on a doped crystal whose bands overlap by over 0.1 eV in r²SCAN was Cu₃SbSe₄, which is really a semiconductor, and there it missed measured coefficients by up to 370 μV/K."}, "notes": ["Each mass is that of one parabolic band with as many holes and the same conductivity or Seebeck coefficient. Those are of the holes alone, and count the undoped crystal's own among them. The Seebeck mass is null where no such band was found.", "The values without an axis are for grains of all orientations side by side.", "While one sign of carrier conducts, the coefficient depends on how the relaxation time changes with energy, and not on its length. The second set of values has scattering in proportion to the density of states, which in doped crystals missed measurements by more, nearly always falling short, and sometimes had the wrong sign. Among undoped semimetals it had the measured sign in CoSi, NbP, NbAs, TaAs and ScAs, but on r²SCAN's bands not in Fe₂VAl.", "Doping only moves the Fermi level in the static crystal's bands, which is crude at 10²¹ per cm³. Phonon drag and polarons are left out, and whether the crystal can be so doped or so heated isn't calculated."], "caution": "Some of these results are doubtful; see the notes after them.", "structure": {"cell": {"a": 4.001, "c": 17.23}, "sites": [["Zr", "4e", 0, 0, 0.1189], ["Al", "4c", 0, 0.5, 0], ["Al", "4d", 0, 0.5, 0.25], ["Al", "4e", 0, 0, 0.3746]], "relaxed_in": "r²SCAN", "starting_structure": "a measured one from the Crystallography Open Database"}, "values": {"seebeck_coefficient_microvolt_per_K": null}, "ground_state": {"method": "r²SCAN", "program": "dft", "energy_above_hull_meV_per_atom": 0, "magnetic_order": "none"}, "notes_on_the_results": {"notes": ["The interpolation puts a band edge 81 meV beyond every calculated level, which is more than our check allows. So the figures are only a guide, and aren't counted as this crystal's values.", "The bands are r²SCAN's, corrected by a fit to HSE06's own levels at 74 k-points. Near the edges the fit misses a point that is left out of it by about 8 meV, on average.", "The bands have an overlap of 2.27 eV, against an overlap of 1.94 eV in r²SCAN with spin–orbit coupling. A narrow gap or an overlap can change much with the method, and these results with it.", "Within 0.3 eV of their top, the valence bands have maxima at Γ (one valley) and at a point near k = (0.33, 0, 1) (4 valleys, 0.03 eV lower). Here k is in the reciprocal axes of the conventional cell. Valleys with a barrier of under 15 meV between them count as one.", "BoltzTraP2 interpolated the bands from 704 k-points that symmetry leaves distinct, and misses further points in and around the overlap by about 11 meV.", "If the real crystal has a gap, even HSE06 may leave it too narrow or closed, since the structure was relaxed without one, which can move the bonds that set it.", "The undoped crystal's own electrons and holes change the coefficient by 10 μV/K or more up to 10²¹ per cm³ at 300 K, up to 10²¹ at 600 K and up to 10²¹ at 900 K, and the second set's often at heavier doping and lower temperature too. Those values, of which some even have their sign reversed, hang on the overlap, and on giving electrons and holes the same relaxation time.", "The undoped values hang on the overlap, and the coefficient above all on the assumption that electrons and holes have the same relaxation time.", "The highest power factor is sought among the dopings of 10¹⁷ to 10²¹ per cm³ that give the coefficient the carriers' own sign, and leave the Fermi level within 0.5 eV of the overlap. At 300, 600 and 900 K it is still rising at one of those limits. At 300, 600 and 900 K its coefficient is under 100 μV/K in size, so the carriers' own conduction of heat would leave a poor thermoelectric.", "The remaining notes are on the crystal's structure and ground state.", "Only estimates put some other structures of this formula higher, so one may still be lower. They rest on stored DFT results in the DFT code's r²SCAN."]}, "run_times": {"this_property": ["r²SCAN+SOC single point with band energies, 9 runs (8 atoms, 400 k-points): from 10 s (bands at 12 k-points) to 20 s (bands at 130 k-points) on 16 vCPUs (AMD EPYC), summing to 2.3 min.", "Gaussian-process model of a hybrid's correction to the bands, 4 runs: 2 s each on 4 vCPUs (AMD EPYC), summing to 8 s.", "HSE06+SOC single point with band energies, 3 runs (8 atoms, 75 k-points, light settings): from 6.1 min (bands at 19 k-points) to 7.4 min (bands at 24 k-points) on 16 vCPUs (AMD EPYC), summing to 20 min.", "BoltzTraP2, band interpolation and Boltzmann transport (8 atoms, 15 bands, 704 irreducible k-points): 22 s on 4 vCPUs (AMD EPYC).", "BoltzTraP2, band interpolation and search for valleys (8 atoms, 15 bands, 704 irreducible k-points): 18 s on 4 vCPUs (AMD EPYC).", "Together these used 6.0 vCPU-hours."]}}